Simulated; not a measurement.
{"formula": "TiO2", "space_group": "Pbca", "property": "shifts of the vibrations at Γ with pressure", "method": {"name": "harmonic modes at Γ, from force constants by perturbation theory in r²SCAN, in cells with 2% less and more volume, with the shape and atoms relaxed", "program": "The DFT code, with our own scripts for the modes and their slopes", "known_error": "In our tests on 14 insulators without moments, half of 62 measured slopes, all under 10 cm⁻¹ per GPa, were met within 0.4, and nine in ten within 1.1."}, "notes": ["A Grüneisen parameter is −d ln ν/d ln V, and a slope is that times the frequency over the bulk modulus, both at zero pressure and 0 K.", "In our tests, two codes' Grüneisen parameters differed by up to 0.15 for lines above 170 cm⁻¹, and mostly by up to 0.4 for those from 90 to 150, and none under 90 was compared. For a line near 90 cm⁻¹ that pressure softens fast, they were −5.9 and −4.4.", "Polar modes are taken at their transverse frequencies.", "The remaining notes are on the crystal's structure and ground state.", "The gap in r²SCAN is typically 20 to 30% too narrow, by our tests."], "values": {"highest_mode_slope_cm-1_per_GPa": 5.1, "highest_mode_gruneisen_parameter": 1.29, "least_gruneisen_parameter_of_modes_from_50_cm-1": null, "modes": [{"frequency_cm-1": 124, "symmetry": "Au", "allowed_in": "neither Raman nor infrared", "gruneisen_parameter": 5.1, "slope_cm-1_per_GPa": 2.9, "kinetic_energy_and_motion": "Ti 82%, O 18%"}, {"frequency_cm-1": 124, "symmetry": "Ag", "allowed_in": "Raman", "gruneisen_parameter": 1.5, "slope_cm-1_per_GPa": 0.9, "kinetic_energy_and_motion": "Ti 75%, O 25%"}, {"frequency_cm-1": 125, "symmetry": "B2g", "allowed_in": "Raman", "gruneisen_parameter": 4.8, "slope_cm-1_per_GPa": 2.8, "kinetic_energy_and_motion": "Ti 84%, O 16%"}, {"frequency_cm-1": 154, "symmetry": "Ag", "allowed_in": "Raman", "gruneisen_parameter": 1.6, "slope_cm-1_per_GPa": 1.1, "kinetic_energy_and_motion": "Ti 89%"}, {"frequency_cm-1": 155, "symmetry": "B1u", "allowed_in": "infrared", "gruneisen_parameter": 5.8, "slope_cm-1_per_GPa": 4.1, "kinetic_energy_and_motion": "Ti 97%"}, {"frequency_cm-1": 157, "symmetry": "B3g", "allowed_in": "Raman", "gruneisen_parameter": 4.2, "slope_cm-1_per_GPa": 3.0, "kinetic_energy_and_motion": "Ti 98%"}, {"frequency_cm-1": 168, "symmetry": "B1u", "allowed_in": "infrared", "gruneisen_parameter": -2.1, "slope_cm-1_per_GPa": -1.6, "kinetic_energy_and_motion": "O 98%"}, {"frequency_cm-1": 171, "symmetry": "B1g", "allowed_in": "Raman", "gruneisen_parameter": -0.59, "slope_cm-1_per_GPa": -0.5, "kinetic_energy_and_motion": "Ti 56%, O 44%"}, {"frequency_cm-1": 190, "symmetry": "B2u", "allowed_in": "infrared", "gruneisen_parameter": 1.43, "slope_cm-1_per_GPa": 1.3, "kinetic_energy_and_motion": "Ti 61%, O 39%"}, {"frequency_cm-1": 191, "symmetry": "Ag", "allowed_in": "Raman", "gruneisen_parameter": -1.88, "slope_cm-1_per_GPa": -1.7, "kinetic_energy_and_motion": "O 79%, Ti 21%"}, {"frequency_cm-1": 199, "symmetry": "B3u", "allowed_in": "infrared", "gruneisen_parameter": 4.9, "slope_cm-1_per_GPa": 4.5, "kinetic_energy_and_motion": "Ti 59%, O 41%; stretches Ti–O"}, {"frequency_cm-1": 215, "symmetry": "B1g", "allowed_in": "Raman", "gruneisen_parameter": -0.07, "slope_cm-1_per_GPa": -0.1, "kinetic_energy_and_motion": "O 58%, Ti 42%"}, {"frequency_cm-1": 216, "symmetry": "B2g", "allowed_in": "Raman", "gruneisen_parameter": -1.11, "slope_cm-1_per_GPa": -1.1, "kinetic_energy_and_motion": "O 82%, Ti 18%"}, {"frequency_cm-1": 217, "symmetry": "B2u", "allowed_in": "infrared", "gruneisen_parameter": 3.86, "slope_cm-1_per_GPa": 3.9, "kinetic_energy_and_motion": "O 63%, Ti 37%"}, {"frequency_cm-1": 225, "symmetry": "B3u", "allowed_in": "infrared", "gruneisen_parameter": -1.17, "slope_cm-1_per_GPa": -1.2, "kinetic_energy_and_motion": "O 90%"}, {"frequency_cm-1": 241, "symmetry": "B1u", "allowed_in": "infrared", "gruneisen_parameter": null, "slope_cm-1_per_GPa": null, "kinetic_energy_and_motion": "O 66%, Ti 34%; stretches Ti–O"}, {"frequency_cm-1": 247, "symmetry": "Ag", "allowed_in": "Raman", "gruneisen_parameter": -1.07, "slope_cm-1_per_GPa": -1.2, "kinetic_energy_and_motion": "O 96%"}, {"frequency_cm-1": 248, "symmetry": "B3g", "allowed_in": "Raman", "gruneisen_parameter": -0.36, "slope_cm-1_per_GPa": -0.4, "kinetic_energy_and_motion": "O 99%"}, {"frequency_cm-1": 248, "symmetry": "Au", "allowed_in": "neither Raman nor infrared", "gruneisen_parameter": -0.1, "slope_cm-1_per_GPa": -0.1, "kinetic_energy_and_motion": "O 65%, Ti 35%"}, {"frequency_cm-1": 280, "symmetry": "Au", "allowed_in": "neither Raman nor infrared", "gruneisen_parameter": 3.35, "slope_cm-1_per_GPa": 4.4, "kinetic_energy_and_motion": "Ti 79%, O 21%"}, {"frequency_cm-1": 288, "symmetry": "B1g", "allowed_in": "Raman", "gruneisen_parameter": 1.62, "slope_cm-1_per_GPa": 2.2, "kinetic_energy_and_motion": "Ti 76%, O 24%"}, {"frequency_cm-1": 293, "symmetry": "B3u", "allowed_in": "infrared", "gruneisen_parameter": 1.08, "slope_cm-1_per_GPa": 1.5, "kinetic_energy_and_motion": "Ti 61%, O 39%"}, {"frequency_cm-1": 293, "symmetry": "B2g", "allowed_in": "Raman", "gruneisen_parameter": 0.6, "slope_cm-1_per_GPa": 0.8, "kinetic_energy_and_motion": "O 79%, Ti 21%"}, {"frequency_cm-1": 296, "symmetry": "Au", "allowed_in": "neither Raman nor infrared", "gruneisen_parameter": 0.69, "slope_cm-1_per_GPa": 0.9, "kinetic_energy_and_motion": "O 81%, Ti 19%"}, {"frequency_cm-1": 312, "symmetry": "B2g", "allowed_in": "Raman", "gruneisen_parameter": 2.07, "slope_cm-1_per_GPa": 3.0, "kinetic_energy_and_motion": "Ti 73%, O 27%"}, {"frequency_cm-1": 320, "symmetry": "Ag", "allowed_in": "Raman", "gruneisen_parameter": 2.85, "slope_cm-1_per_GPa": 4.2, "kinetic_energy_and_motion": "O 86%; stretches Ti–O"}, {"frequency_cm-1": 325, "symmetry": "B3u", "allowed_in": "infrared", "gruneisen_parameter": 0.44, "slope_cm-1_per_GPa": 0.7, "kinetic_energy_and_motion": "O 56%, Ti 44%"}, {"frequency_cm-1": 329, "symmetry": "B3g", "allowed_in": "Raman", "gruneisen_parameter": 1.08, "slope_cm-1_per_GPa": 1.6, "kinetic_energy_and_motion": "Ti 82%, O 18%"}, {"frequency_cm-1": 329, "symmetry": "B1g", "allowed_in": "Raman", "gruneisen_parameter": 0.47, "slope_cm-1_per_GPa": 0.7, "kinetic_energy_and_motion": "O 68%, Ti 32%"}, {"frequency_cm-1": 330, "symmetry": "B2u", "allowed_in": "infrared", "gruneisen_parameter": 0.89, "slope_cm-1_per_GPa": 1.4, "kinetic_energy_and_motion": "O 61%, Ti 39%; stretches Ti–O"}, {"frequency_cm-1": 350, "symmetry": "B2u", "allowed_in": "infrared", "gruneisen_parameter": 2.01, "slope_cm-1_per_GPa": 3.3, "kinetic_energy_and_motion": "Ti 55%, O 45%"}, {"frequency_cm-1": 356, "symmetry": "Au", "allowed_in": "neither Raman nor infrared", "gruneisen_parameter": 0.21, "slope_cm-1_per_GPa": 0.3, "kinetic_energy_and_motion": "O 63%, Ti 37%"}, {"frequency_cm-1": 365, "symmetry": "B3g", "allowed_in": "Raman", "gruneisen_parameter": 0.87, "slope_cm-1_per_GPa": 1.5, "kinetic_energy_and_motion": "O 79%, Ti 21%"}, {"frequency_cm-1": 377, "symmetry": "B1g", "allowed_in": "Raman", "gruneisen_parameter": 0.87, "slope_cm-1_per_GPa": 1.5, "kinetic_energy_and_motion": "O 72%, Ti 28%"}, {"frequency_cm-1": 380, "symmetry": "B1u", "allowed_in": "infrared", "gruneisen_parameter": 1.04, "slope_cm-1_per_GPa": 1.8, "kinetic_energy_and_motion": "O 84%, Ti 16%"}, {"frequency_cm-1": 382, "symmetry": "Au", "allowed_in": "neither Raman nor infrared", "gruneisen_parameter": 1.66, "slope_cm-1_per_GPa": 2.9, "kinetic_energy_and_motion": "O 82%, Ti 18%; stretches Ti–O"}, {"frequency_cm-1": 382, "symmetry": "B3u", "allowed_in": "infrared", "gruneisen_parameter": 2.22, "slope_cm-1_per_GPa": 3.9, "kinetic_energy_and_motion": "O 95%; stretches Ti–O"}, {"frequency_cm-1": 392, "symmetry": "B3g", "allowed_in": "Raman", "gruneisen_parameter": 0.91, "slope_cm-1_per_GPa": 1.6, "kinetic_energy_and_motion": "Ti 80%, O 20%"}, {"frequency_cm-1": 408, "symmetry": "B2u", "allowed_in": "infrared", "gruneisen_parameter": 1.58, "slope_cm-1_per_GPa": 3.0, "kinetic_energy_and_motion": "O 90%"}, {"frequency_cm-1": 408, "symmetry": "Ag", "allowed_in": "Raman", "gruneisen_parameter": 1.99, "slope_cm-1_per_GPa": 3.8, "kinetic_energy_and_motion": "O 98%; stretches Ti–O"}, {"frequency_cm-1": 411, "symmetry": "B1u", "allowed_in": "infrared", "gruneisen_parameter": 1.93, "slope_cm-1_per_GPa": 3.7, "kinetic_energy_and_motion": "O 59%, Ti 41%"}, {"frequency_cm-1": 414, "symmetry": "B2g", "allowed_in": "Raman", "gruneisen_parameter": 2.34, "slope_cm-1_per_GPa": 4.5, "kinetic_energy_and_motion": "O 77%, Ti 23%; stretches Ti–O"}, {"frequency_cm-1": 447, "symmetry": "B2g", "allowed_in": "Raman", "gruneisen_parameter": 0.74, "slope_cm-1_per_GPa": 1.5, "kinetic_energy_and_motion": "O 64%, Ti 36%"}, {"frequency_cm-1": 451, "symmetry": "B1g", "allowed_in": "Raman", "gruneisen_parameter": 1.38, "slope_cm-1_per_GPa": 2.9, "kinetic_energy_and_motion": "O 81%, Ti 19%"}, {"frequency_cm-1": 460, "symmetry": "B2u", "allowed_in": "infrared", "gruneisen_parameter": 1.79, "slope_cm-1_per_GPa": 3.8, "kinetic_energy_and_motion": "O 91%; stretches Ti–O"}, {"frequency_cm-1": 462, "symmetry": "B3g", "allowed_in": "Raman", "gruneisen_parameter": 1.87, "slope_cm-1_per_GPa": 4.0, "kinetic_energy_and_motion": "O 92%; stretches Ti–O"}, {"frequency_cm-1": 479, "symmetry": "B3g", "allowed_in": "Raman", "gruneisen_parameter": 1.43, "slope_cm-1_per_GPa": 3.2, "kinetic_energy_and_motion": "O 92%; stretches Ti–O"}, {"frequency_cm-1": 486, "symmetry": "Au", "allowed_in": "neither Raman nor infrared", "gruneisen_parameter": 2.3, "slope_cm-1_per_GPa": 5.2, "kinetic_energy_and_motion": "O 98%; stretches Ti–O"}, {"frequency_cm-1": 488, "symmetry": "B3u", "allowed_in": "infrared", "gruneisen_parameter": 0.32, "slope_cm-1_per_GPa": 0.7, "kinetic_energy_and_motion": "O 64%, Ti 36%"}, {"frequency_cm-1": 490, "symmetry": "B1u", "allowed_in": "infrared", "gruneisen_parameter": 1.63, "slope_cm-1_per_GPa": 3.7, "kinetic_energy_and_motion": "O 74%, Ti 26%; stretches Ti–O"}, {"frequency_cm-1": 493, "symmetry": "Ag", "allowed_in": "Raman", "gruneisen_parameter": 0.99, "slope_cm-1_per_GPa": 2.3, "kinetic_energy_and_motion": "Ti 83%, O 17%"}, {"frequency_cm-1": 507, "symmetry": "B2g", "allowed_in": "Raman", "gruneisen_parameter": 1.33, "slope_cm-1_per_GPa": 3.1, "kinetic_energy_and_motion": "O 57%, Ti 43%"}, {"frequency_cm-1": 515, "symmetry": "B1g", "allowed_in": "Raman", "gruneisen_parameter": 1.1, "slope_cm-1_per_GPa": 2.6, "kinetic_energy_and_motion": "O 74%, Ti 26%"}, {"frequency_cm-1": 525, "symmetry": "B2u", "allowed_in": "infrared", "gruneisen_parameter": 1.04, "slope_cm-1_per_GPa": 2.5, "kinetic_energy_and_motion": "O 76%, Ti 24%"}, {"frequency_cm-1": 527, "symmetry": "B2g", "allowed_in": "Raman", "gruneisen_parameter": 1.29, "slope_cm-1_per_GPa": 3.1, "kinetic_energy_and_motion": "O 100%; stretches Ti–O"}, {"frequency_cm-1": 531, "symmetry": "B3u", "allowed_in": "infrared", "gruneisen_parameter": 2.3, "slope_cm-1_per_GPa": 5.7, "kinetic_energy_and_motion": "O 94%; stretches Ti–O"}, {"frequency_cm-1": 546, "symmetry": "Ag", "allowed_in": "Raman", "gruneisen_parameter": 1.86, "slope_cm-1_per_GPa": 4.7, "kinetic_energy_and_motion": "O 98%; stretches Ti–O"}, {"frequency_cm-1": 557, "symmetry": "Au", "allowed_in": "neither Raman nor infrared", "gruneisen_parameter": 1.48, "slope_cm-1_per_GPa": 3.8, "kinetic_energy_and_motion": "O 75%, Ti 25%; stretches Ti–O"}, {"frequency_cm-1": 573, "symmetry": "B3g", "allowed_in": "Raman", "gruneisen_parameter": 1.77, "slope_cm-1_per_GPa": 4.7, "kinetic_energy_and_motion": "O 98%; stretches Ti–O"}, {"frequency_cm-1": 594, "symmetry": "B1u", "allowed_in": "infrared", "gruneisen_parameter": 1.26, "slope_cm-1_per_GPa": 3.5, "kinetic_energy_and_motion": "O 79%, Ti 21%; stretches Ti–O"}, {"frequency_cm-1": 613, "symmetry": "B1g", "allowed_in": "Raman", "gruneisen_parameter": 1.11, "slope_cm-1_per_GPa": 3.1, "kinetic_energy_and_motion": "O 99%; stretches Ti–O"}, {"frequency_cm-1": 638, "symmetry": "Ag", "allowed_in": "Raman", "gruneisen_parameter": 1.09, "slope_cm-1_per_GPa": 3.2, "kinetic_energy_and_motion": "O 90%; stretches Ti–O"}, {"frequency_cm-1": 646, "symmetry": "Au", "allowed_in": "neither Raman nor infrared", "gruneisen_parameter": 1.26, "slope_cm-1_per_GPa": 3.8, "kinetic_energy_and_motion": "O 99%; stretches Ti–O"}, {"frequency_cm-1": 666, "symmetry": "B1u", "allowed_in": "infrared", "gruneisen_parameter": 1.27, "slope_cm-1_per_GPa": 3.9, "kinetic_energy_and_motion": "O 98%; stretches Ti–O"}, {"frequency_cm-1": 756, "symmetry": "B3g", "allowed_in": "Raman", "gruneisen_parameter": 1.49, "slope_cm-1_per_GPa": 5.2, "kinetic_energy_and_motion": "O 99%; stretches Ti–O"}, {"frequency_cm-1": 807, "symmetry": "B2g", "allowed_in": "Raman", "gruneisen_parameter": 1.4, "slope_cm-1_per_GPa": 5.2, "kinetic_energy_and_motion": "O 99%; stretches Ti–O"}, {"frequency_cm-1": 823, "symmetry": "B1g", "allowed_in": "Raman", "gruneisen_parameter": 1.19, "slope_cm-1_per_GPa": 4.5, "kinetic_energy_and_motion": "O 81%, Ti 19%; stretches Ti–O"}, {"frequency_cm-1": 832, "symmetry": "B2u", "allowed_in": "infrared", "gruneisen_parameter": 1.26, "slope_cm-1_per_GPa": 4.8, "kinetic_energy_and_motion": "O 96%; stretches Ti–O"}, {"frequency_cm-1": 860, "symmetry": "B3u", "allowed_in": "infrared", "gruneisen_parameter": 1.29, "slope_cm-1_per_GPa": 5.1, "kinetic_energy_and_motion": "O 81%, Ti 19%; stretches Ti–O"}], "bulk_modulus_GPa": 216, "percent_change_of_axes_for_1_percent_of_volume": {"a": 0.33, "b": 0.31, "c": 0.36}}, "measured": ["Measured on TiO2 (tetragonal): bulk modulus 215 GPa (single crystal, adiabatic, ultrasonic).", "Measured on TiO2 (rutile, P42/mnm): bulk modulus 217.1 GPa (adiabatic).", "Measured on TiO2 (phase not stated): bulk modulus 203 GPa (adiabatic, with K' = 4.9, shock compression)."], "structure": {"cell": {"a": 5.135, "b": 9.189, "c": 5.454}, "sites": [["Ti", "8c", 0.1382, 0.129, 0.0944], ["O", "8c", 0.0353, 0.7302, 0.11], ["O", "8c", 0.1829, 0.5103, 0.3511]], "relaxed_in": "r²SCAN", "starting_structure": "a measured one from the Crystallography Open Database"}, "ground_state": {"method": "r²SCAN", "program": "dft", "energy_above_hull_meV_per_atom": 0, "magnetic_order": "none"}, "notes_on_the_results": {"notes": ["The line at 241 cm⁻¹ moves too unevenly on the two sides to have a single slope. Squeezing and stretching give Grüneisen parameters of 1.45 and 0.43. Any other figure for such a line is the mean of the two sides', and counts as no value.", "A separate calculation of its harmonic spectrum, by frozen waves, found no imaginary mode at its own wavevectors."]}, "run_times": {"this_property": ["r²SCAN relaxation in a fixed cell, 6 runs (24 atoms, 150 k-points): from 13 s (4 steps) to 26 s (6 steps) on 16 vCPUs (AMD EPYC), summing to 1.9 min.", "r²SCAN DFPT Γ-point phonons with their ground state, 3 runs (24 atoms, 72 k-points): 37 to 60 s each on 16 vCPUs (AMD EPYC), summing to 2.5 min.", "Together these used 70 vCPU-minutes."]}}